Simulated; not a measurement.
{"formula": "Ag4TeO5", "space_group": "C2/c", "property": "electric field gradients and quadrupole couplings", "method": {"name": "r²SCAN", "program": "dft", "known_error": "In our tests on 74 crystals, 83 quadrupole couplings of various elements lay typically 10% from the measured ones, and within 25% four times in five, though small ones can be far off."}, "notes": ["The gradients are for atoms at rest. Vzz is the tensor's principal value of largest size. A coupling is the size of eQVzz/h, for the isotope's tabulated quadrupole moment Q (Stone, IAEA, INDC(NDS)-0833, 2021). A site's number counts its element's sites in the structure's order.", "Spin–orbit coupling is left out, which can move the gradients at and beside Te. In our tests it moved some heavy elements' by next to nothing, and Bi's in Bi₂Se₃ by over half.", "The remaining notes are on the crystal's structure and ground state.", "A crystal with this formula and space group has been made, but this one began from another, predicted structure, and needn't have the same arrangement of atoms.", "r²SCAN puts Cu's and Ag's filled d levels too high, so such a compound's gap is typically 0.8 to 1.5 eV too narrow, and can close."], "caution": "Some of these results are doubtful; see the notes after them.", "structure": {"cell": {"a": 16.05, "b": 6.24, "c": 11.339, "beta": 105.28}, "sites": [["Ag", "4c", 0.25, 0.25, 0], ["Ag", "4e", 0, 0.0794, 0.25], ["Ag", "8f", 0.0624, 0.232, 0.0284], ["Ag", "8f", 0.0914, 0.3669, 0.7539], ["Ag", "8f", 0.2017, 0.1002, 0.2306], ["Te", "8f", 0.1499, 0.2761, 0.4946], ["O", "8f", 0.0581, 0.4358, 0.3926], ["O", "8f", 0.0884, 0.1491, 0.6003], ["O", "8f", 0.124, 0.0317, 0.3886], ["O", "8f", 0.1813, 0.4819, 0.1029], ["O", "8f", 0.2607, 0.1298, 0.5934]], "relaxed_in": "r²SCAN", "starting_structure": "a calculated one from the Alexandria database"}, "values": {"sites": {"Ag1": {"Vzz_1e21_V_per_m2": -9.98, "asymmetry": 0.82}, "Ag2": {"Vzz_1e21_V_per_m2": -13.8, "asymmetry": 0.42}, "Ag3": {"Vzz_1e21_V_per_m2": 5.43, "asymmetry": 0.73}, "Ag4": {"Vzz_1e21_V_per_m2": -14.8, "asymmetry": 0.24}, "Ag5": {"Vzz_1e21_V_per_m2": -5.19, "asymmetry": 0.95}, "Te": {"Vzz_1e21_V_per_m2": -9.16, "asymmetry": 0.77}, "O1": {"Vzz_1e21_V_per_m2": 10.7, "asymmetry": 0.67, "Vzz_axis": "towards a neighbouring Te", "isotope": "17O", "quadrupole_coupling_size_MHz": 6.61, "highest_NQR_line_MHz": 1.85}, "O2": {"Vzz_1e21_V_per_m2": 9.56, "asymmetry": 0.26, "Vzz_axis": "towards a neighbouring Te", "isotope": "17O", "quadrupole_coupling_size_MHz": 5.92, "highest_NQR_line_MHz": 1.75}, "O3": {"Vzz_1e21_V_per_m2": 11.2, "asymmetry": 0.3, "Vzz_axis": "towards a neighbouring Te", "isotope": "17O", "quadrupole_coupling_size_MHz": 6.96, "highest_NQR_line_MHz": 2.05}, "O4": {"Vzz_1e21_V_per_m2": 11.2, "asymmetry": 0.3, "Vzz_axis": "towards a neighbouring Te", "isotope": "17O", "quadrupole_coupling_size_MHz": 6.92, "highest_NQR_line_MHz": 2.04}, "O5": {"Vzz_1e21_V_per_m2": -9.57, "asymmetry": 0.79, "Vzz_axis": "at 89° to its shortest bond (to Te)", "isotope": "17O", "quadrupole_coupling_size_MHz": 5.93, "highest_NQR_line_MHz": 1.62}}}, "ground_state": {"method": "r²SCAN", "program": "dft", "energy_above_hull_meV_per_atom": 10, "magnetic_order": "none"}, "notes_on_the_results": {"notes": ["By Löwdin's projections, O1's p orbital along the axis of Vzz holds 1.50 electrons, and the two across it 1.79 each on average; O3's p orbital along the axis of Vzz holds 1.49 electrons, and the two across it 1.79 each on average; O4's p orbital along the axis of Vzz holds 1.50 electrons, and the two across it 1.80 each on average. These counts move charge from anions to cations, so they compare only between sites with like neighbours, and to about 0.03 electron. In our tests such counts followed large changes of a gradient, but not always those of about 10%.", "Where the asymmetry is near 1, Vzz's sign and axis say little.", "The remaining notes are on the crystal's structure and ground state.", "The crystal's relaxation moved far from the starting structure.", "The ground state's band edges weren't searched for again with spin–orbit coupling, so its gap with that may be too wide."]}, "run_times": {"this_property": ["r²SCAN single point with electric field gradients (40 atoms, 72 k-points): 24 s on 16 vCPUs (AMD EPYC).", "r²SCAN single point (40 atoms, 72 k-points): 38 s on 16 vCPUs (AMD EPYC).", "Together these used 17 vCPU-minutes."]}}